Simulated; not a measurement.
{"material": "TaRh₃ on GaN(10-10)", "family": "contacts to nitride semiconductors", "design": {"semiconductor": "GaN", "face": "(10-10)", "contact": "TaRh3"}, "name": "TaRh₃ on GaN(10-10)", "semiconductor": "GaN", "semiconductor_face": "(10-10)", "contact": "TaRh3", "contact_structure": "relaxed from COD 1537859", "contact_space_group": "Pm-3m", "spin": "none, so any magnetic order is left out", "terminating_element": null, "segregated_element": null, "method": "Periodic cells of alternating semiconductor and contact, each with two interfaces and its own orientation of the contact, which takes the strain. The learned potential PET-MAD chose each cell's endings and arrangement. Our DFT code then relaxed all but the semiconductor's middle in r²SCAN (PAW, 480 eV). A barrier joins r²SCAN's Fermi level to the bulk's HSE06 band edges through the electrostatic potential in that middle, with spin–orbit coupling in the valence edge. It and the interface energy are means of the cell's two interfaces. The interface energy is against the bulk semiconductor and the strained contact, whose strain energy is the learned potential's, at the chemical potentials given, which are in the middle of any range that is left free, and against the pure element for any added atoms. That with no reservoir has each cell at the potentials that favour it least, of those that the two crystals allow. A relaxation has settled once its forces are under 0.12 eV/Å and the next step promises under 0.03 eV, or once they are under 0.35 eV/Å and two steps have gained under 0.03 eV.", "check_against_measurements": {"summary": "This method failed its comparison with measurements on such contacts. Against published electron barriers of 13 contacts on GaN and AlN, it was 1.16 eV off (root mean square), though studies of n-type and p-type layers differ by more than that among themselves. Within one study, the difference between two contacts was 1.00 eV off, which is worse than the 0.42 eV of predicting none. AlGaN₂, BN, most compounds and interface energies are unchecked. That comparison came before the search was made to favour stoichiometric faces, and a rerun of most of its cases was still worse than predicting none. The calculated gaps of GaN and AlN are 3.15 and 5.61 eV, against a measured 3.43 (Liu et al., MRS Proceedings) and 6.02 (Physical Review B 82, 075208, 2010). So these values are this method's, and aren't known to be a real contact's.", "properties": {}}, "notes": ["with one cell, the barrier is that of the arrangement found, and another search could give a different one", "every interface is clean and at 0 K; the search lets the outer 3 to 4 Å of each crystal mix, which for a reactive metal can take up most or all of the contact, as that may be only 11 Å thick", "the search is short and can miss the lowest arrangement, and the barriers have no image lowering or band bending", "the k-mesh is shifted to leave out the zone's centre, so states at a band's very edge aren't sampled; a negative barrier means that the Fermi level lies in the band, and its size is rough", "VASP supplied the band edges' small steps from the k-mesh to the true extrema, and the spin–orbit shift", "in choosing the cells, any more or less N than a stoichiometric face has was priced at whichever end of the semiconductor's range of chemical potentials favours it least"], "electron_barrier_eV": 0.93, "hole_barrier_eV": 2.23, "hse06_band_gap_eV": 3.15, "interface_energy_J_per_m2": 2.21, "interface_energy_with_no_reservoir_J_per_m2": 2.42, "values_are": "means over the cells", "cells_without_a_result": 0, "barrier_standard_error_eV": 0.27, "barrier_standard_error_is": "from the 0.27 eV by which such a contact's cells usually scatter", "chemical_potentials_against_the_elements_eV": {"Ga": -0.65, "N": -0.65, "Ta": -1.3, "Rh": -0.43}, "cells": [{"contact_face": "(111)", "contact_strains_percent": [1.1, -5.0], "area_angstrom2": 49.7, "formula": "Ga54N54Rh33Ta12", "electron_barrier_eV": 0.93, "hole_barrier_eV": 2.23, "interface_energy_J_per_m2": 2.21, "k_mesh": [6, 4, 1], "largest_force_eV_per_angstrom": 0.09, "relaxation_settled": true, "thickest_mixed_layer_angstrom": 0.0, "contact_atoms": 45, "contact_atoms_over_3.6_angstrom_from_the_semiconductors": 32, "structure_from_the_learned_potential": {"lattice_angstrom": [[0.0, 5.194, 0.0], [-9.565, 0.0, 0.0], [-2.377, 1.231, 38.503]], "species": ["Ta", "Rh", "Ta", "Rh", "Rh", "Rh", "Rh", "Rh", "Rh", "Rh", "Rh", "Rh", "Ta", "Ta", "Rh", "Ga", "N", "N", "Ga", "Ga", "N", "N", "Ga", "Ga", "N", "Ga", "N", "N", "Ga", "Ga", "N", "N", "Ga", "Ga", "N", "N", "Ga", "Ga", "N", "N", "N", "N", "Ga", "Ga", "Ga", "Ga", "N", "Ga", "N", "Ga", "N", "Ga", "N", "Ga", "N", "Ga", "N", "Ga", "N", "Ga", "N", "Ga", "N", "Ga", "N", "Ga", "N", "Ga", "N", "Ga", "N", "Ga", "N", "Ga", "N", "Ga", "N", "Ga", "N", "Ga", "N", "Ga", "N", "Ga", "N", "Ga", "N", "Ga", "N", "Ga", "N", "Ga", "N", "Ga", "Ga", "Ga", "N", "N", "N", "N", "N", "N", "Ga", "Ga", "Ga", "Ga", "Ga", "Ga", "N", "N", "N", "N", "N", "Ga", "Ga", "Ga", "N", "N", "Ga", "Ga", "N", "Ga", "N", "Ta", "Ta", "Rh", "Rh", "Rh", "Rh", "Rh", "Rh", "Rh", "Rh", "Ta", "Rh", "Rh", "Ta", "Rh", "Rh", "Rh", "Rh", "Rh", "Rh", "Ta", "Ta", "Rh", "Rh", "Rh", "Rh", "Rh", "Rh", "Ta", "Ta"], "cartesian_positions_angstrom": [[-6.678, 0.609, -16.097], [-4.296, 1.862, -16.074], [-1.844, 3.245, -16.014], [-9.008, 4.528, -15.953], [-6.572, 3.214, -15.921], [-8.978, 1.911, -15.896], [-1.824, 0.644, -15.785], [-4.203, 4.434, -15.693], [-2.992, 2.324, -13.848], [-0.304, 3.294, -13.791], [-7.323, 4.562, -13.735], [-7.086, 1.981, -13.651], [-4.956, 0.674, -13.654], [-0.054, 0.704, -13.288], [-2.544, 4.852, -13.222], [-4.914, 3.15, -12.245], [-8.021, 0.622, -12.071], [-4.378, 5.099, -12.014], [-8.317, 3.027, -11.891], [-1.671, 2.648, -11.824], [-1.372, 0.638, -11.803], [-4.814, 3.158, -10.19], [-7.945, 0.087, -10.153], [-4.713, 5.124, -10.108], [-8.015, 3.302, -10.06], [-1.562, 5.18, -10.029], [-1.616, 3.235, -10.013], [-6.331, 0.629, -9.262], [-6.372, 2.583, -9.245], [-3.246, 2.561, -9.193], [-3.175, 0.616, -9.172], [-9.52, 0.662, -9.166], [-0.015, 2.603, -9.121], [-6.369, 5.183, -7.382], [-6.381, 3.224, -7.397], [-3.208, 3.222, -7.361], [-3.187, 5.177, -7.328], [-9.545, 5.196, -7.324], [-0.004, 3.245, -7.314], [-4.79, 0.632, -6.447], [-7.946, 0.64, -6.442], [-1.59, 0.636, -6.436], [-4.798, 2.589, -6.437], [-7.958, 2.596, -6.431], [-1.61, 2.593, -6.425], [-4.785, -0.001, -4.596], [-4.787, 3.236, -4.608], [-1.594, -0.0, -4.588], [-1.598, 3.239, -4.598], [-7.965, 0.001, -4.593], [-7.968, 3.24, -4.603], [-6.377, 2.599, -3.682], [-6.377, 0.642, -3.682], [-3.188, 2.599, -3.682], [-3.188, 0.642, -3.682], [0.0, 2.599, -3.682], [0.0, 0.642, -3.682], [-3.188, 0.002, -1.841], [-3.188, 3.239, -1.841], [0.0, 0.002, -1.841], [0.0, 3.239, -1.841], [-6.377, 0.002, -1.841], [-6.377, 3.239, -1.841], [-4.783, 2.599, -0.92], [-4.783, 0.642, -0.92], [-1.594, 2.599, -0.92], [-1.594, 0.642, -0.92], [-7.971, 2.599, -0.92], [-7.971, 0.642, -0.92], [-1.594, 0.002, 0.92], [-1.594, 3.239, 0.92], [-7.971, 0.002, 0.92], [-7.971, 3.239, 0.92], [-4.783, 0.002, 0.92], [-4.783, 3.239, 0.92], [-3.188, 2.599, 1.841], [-3.188, 0.642, 1.841], [0.0, 2.599, 1.841], [0.0, 0.642, 1.841], [-6.377, 2.599, 1.841], [-6.377, 0.642, 1.841], [0.0, 0.002, 3.682], [0.0, 3.239, 3.682], [-6.377, 0.002, 3.682], [-6.377, 3.239, 3.682], [-3.188, 0.002, 3.682], [-3.188, 3.239, 3.682], [-1.594, 2.6, 4.594], [-1.598, 0.644, 4.601], [-7.968, 2.6, 4.591], [-7.969, 0.645, 4.602], [-4.782, 2.598, 4.592], [-4.786, 0.642, 4.603], [-1.604, 5.196, 6.429], [-4.793, 5.193, 6.431], [-7.965, 5.202, 6.432], [-4.78, 3.238, 6.44], [-7.956, 3.246, 6.437], [-1.592, 3.24, 6.445], [-0.004, 0.654, 7.332], [-3.205, 0.633, 7.357], [-6.378, 0.643, 7.38], [-9.549, 2.608, 7.335], [-3.187, 2.589, 7.345], [-6.368, 2.6, 7.352], [-0.01, 5.217, 9.151], [-3.235, 5.166, 9.179], [-6.372, 5.203, 9.223], [-3.184, 3.214, 9.201], [-9.53, 3.271, 9.186], [-6.33, 3.249, 9.208], [-8.004, 0.721, 10.057], [-1.62, 0.657, 10.03], [-7.921, 2.696, 10.092], [-1.57, 2.598, 10.074], [-4.747, 2.527, 10.129], [-4.795, 0.574, 10.186], [-1.36, 3.312, 11.84], [-1.729, 0.032, 11.828], [-8.205, 0.716, 11.948], [-4.819, 3.102, 11.949], [-4.898, 5.086, 12.105], [-7.733, 2.888, 12.151], [-9.5, 3.14, 13.119], [-5.962, 2.278, 13.342], [-3.332, 3.122, 13.423], [-7.057, 4.686, 13.592], [-3.08, 0.62, 13.7], [-0.32, 0.737, 13.756], [-1.632, 3.01, 15.565], [-6.473, 3.131, 15.738], [-8.865, 4.352, 15.714], [-4.119, 1.84, 15.75], [-4.092, 4.402, 15.662], [-6.46, 0.558, 15.835], [-1.704, 0.411, 15.932], [-8.823, 1.788, 15.949], [-9.711, 3.116, 18.011], [-4.9, 0.526, 18.031], [-7.276, 1.84, 18.089], [-2.536, 4.391, 18.082], [-9.695, 0.505, 18.088], [-4.916, 3.122, 18.046], [-7.32, 4.445, 17.983], [-2.548, 1.828, 17.948], [-8.111, 0.536, 20.316], [-3.37, 3.118, 20.343], [-5.765, 4.408, 20.243], [-0.992, 1.84, 20.249], [-8.163, 3.143, 20.242], [-3.351, 0.534, 20.294], [-5.717, 1.788, 20.43], [-0.958, 4.43, 20.422]]}, "structure_relaxed_in_r2scan": {"lattice_angstrom": [[0.0, 5.194, 0.0], [-9.565, 0.0, 0.0], [-2.387, 1.162, 38.496]], "species": ["Ta", "Rh", "Ta", "Rh", "Rh", "Rh", "Rh", "Rh", "Rh", "Rh", "Rh", "Rh", "Ta", "Ta", "Rh", "Ga", "N", "N", "Ga", "Ga", "N", "N", "Ga", "Ga", "N", "Ga", "N", "N", "Ga", "Ga", "N", "N", "Ga", "Ga", "N", "N", "Ga", "Ga", "N", "N", "N", "N", "Ga", "Ga", "Ga", "Ga", "N", "Ga", "N", "Ga", "N", "Ga", "N", "Ga", "N", "Ga", "N", "Ga", "N", "Ga", "N", "Ga", "N", "Ga", "N", "Ga", "N", "Ga", "N", "Ga", "N", "Ga", "N", "Ga", "N", "Ga", "N", "Ga", "N", "Ga", "N", "Ga", "N", "Ga", "N", "Ga", "N", "Ga", "N", "Ga", "N", "Ga", "N", "Ga", "Ga", "Ga", "N", "N", "N", "N", "N", "N", "Ga", "Ga", "Ga", "Ga", "Ga", "Ga", "N", "N", "N", "N", "N", "Ga", "Ga", "Ga", "N", "N", "Ga", "Ga", "N", "Ga", "N", "Ta", "Ta", "Rh", "Rh", "Rh", "Rh", "Rh", "Rh", "Rh", "Rh", "Ta", "Rh", "Rh", "Ta", "Rh", "Rh", "Rh", "Rh", "Rh", "Rh", "Ta", "Ta", "Rh", "Rh", "Rh", "Rh", "Rh", "Rh", "Ta", "Ta"], "cartesian_positions_angstrom": [[-6.702, 0.647, -16.106], [-4.308, 1.918, -16.051], [-1.844, 3.288, -16.023], [-9.02, 4.569, -15.919], [-6.586, 3.257, -15.907], [-8.997, 1.952, -15.892], [-1.843, 0.692, -15.791], [-4.215, 4.485, -15.755], [-2.957, 2.32, -13.838], [-0.297, 3.287, -13.77], [-7.336, 4.556, -13.705], [-7.08, 1.944, -13.698], [-4.926, 0.688, -13.661], [-0.038, 0.695, -13.307], [-2.529, 4.856, -13.216], [-4.87, 3.16, -12.234], [-8.026, 0.67, -12.047], [-4.378, 5.115, -12.003], [-8.284, 2.966, -11.897], [-1.651, 2.624, -11.818], [-1.366, 0.635, -11.799], [-4.809, 3.171, -10.166], [-7.953, 0.085, -10.158], [-4.717, 5.13, -10.106], [-8.017, 3.304, -10.066], [-1.559, 5.177, -10.035], [-1.618, 3.235, -10.007], [-6.339, 0.634, -9.255], [-6.375, 2.587, -9.247], [-3.243, 2.564, -9.19], [-3.173, 0.621, -9.168], [-9.521, 0.663, -9.156], [-0.017, 2.603, -9.125], [-6.371, 5.186, -7.388], [-6.382, 3.229, -7.39], [-3.207, 3.226, -7.35], [-3.188, 5.18, -7.334], [-9.546, 5.197, -7.327], [-0.003, 3.246, -7.31], [-4.791, 0.634, -6.444], [-7.946, 0.642, -6.438], [-1.59, 0.638, -6.431], [-4.799, 2.591, -6.44], [-7.959, 2.597, -6.433], [-1.61, 2.594, -6.426], [-4.786, -0.001, -4.6], [-4.786, 3.236, -4.603], [-1.594, -0.0, -4.592], [-1.598, 3.239, -4.594], [-7.965, 0.001, -4.596], [-7.968, 3.239, -4.598], [-6.377, 2.599, -3.682], [-6.377, 0.642, -3.682], [-3.188, 2.599, -3.682], [-3.188, 0.642, -3.682], [0.0, 2.599, -3.682], [0.0, 0.642, -3.682], [-3.188, 0.002, -1.841], [-3.188, 3.239, -1.841], [0.0, 0.002, -1.841], [0.0, 3.239, -1.841], [-6.377, 0.002, -1.841], [-6.377, 3.239, -1.841], [-4.783, 2.599, -0.92], [-4.783, 0.642, -0.92], [-1.594, 2.599, -0.92], [-1.594, 0.642, -0.92], [-7.971, 2.599, -0.92], [-7.971, 0.642, -0.92], [-1.594, 0.002, 0.92], [-1.594, 3.239, 0.92], [-7.971, 0.002, 0.92], [-7.971, 3.239, 0.92], [-4.783, 0.002, 0.92], [-4.783, 3.239, 0.92], [-3.188, 2.599, 1.841], [-3.188, 0.642, 1.841], [0.0, 2.599, 1.841], [0.0, 0.642, 1.841], [-6.377, 2.599, 1.841], [-6.377, 0.642, 1.841], [0.0, 0.002, 3.682], [0.0, 3.239, 3.682], [-6.377, 0.002, 3.682], [-6.377, 3.239, 3.682], [-3.188, 0.002, 3.682], [-3.188, 3.239, 3.682], [-1.594, 2.6, 4.598], [-1.597, 0.645, 4.596], [-7.968, 2.6, 4.594], [-7.969, 0.646, 4.596], [-4.783, 2.599, 4.597], [-4.785, 0.644, 4.599], [-1.603, 5.202, 6.432], [-4.793, 5.2, 6.435], [-7.963, 5.206, 6.433], [-4.779, 3.244, 6.438], [-7.955, 3.251, 6.431], [-1.592, 3.245, 6.441], [-0.002, 0.66, 7.324], [-3.203, 0.644, 7.35], [-6.378, 0.652, 7.373], [-9.547, 2.612, 7.335], [-3.188, 2.599, 7.354], [-6.368, 2.608, 7.358], [-0.006, 5.223, 9.154], [-3.234, 5.185, 9.184], [-6.372, 5.218, 9.228], [-3.182, 3.234, 9.2], [-9.525, 3.278, 9.172], [-6.331, 3.266, 9.203], [-8.005, 0.722, 10.058], [-1.614, 0.67, 10.023], [-7.922, 2.698, 10.088], [-1.564, 2.607, 10.065], [-4.751, 2.554, 10.139], [-4.794, 0.607, 10.171], [-1.34, 3.314, 11.821], [-1.713, 0.035, 11.824], [-8.178, 0.765, 11.965], [-4.846, 3.166, 11.947], [-4.882, 5.123, 12.096], [-7.76, 2.842, 12.136], [-9.508, 3.143, 13.123], [-5.918, 2.271, 13.366], [-3.367, 3.106, 13.453], [-7.102, 4.667, 13.589], [-3.066, 0.62, 13.684], [-0.32, 0.707, 13.767], [-1.613, 2.952, 15.545], [-6.504, 3.099, 15.721], [-8.86, 4.352, 15.711], [-4.127, 1.808, 15.753], [-4.061, 4.374, 15.687], [-6.461, 0.508, 15.826], [-1.73, 0.351, 15.938], [-8.819, 1.771, 15.972], [-9.725, 3.096, 17.997], [-4.906, 0.5, 18.028], [-7.28, 1.814, 18.094], [-2.545, 4.37, 18.114], [-9.71, 0.472, 18.101], [-4.924, 3.097, 18.033], [-7.324, 4.419, 17.987], [-2.551, 1.798, 17.929], [-8.123, 0.512, 20.32], [-3.386, 3.102, 20.351], [-5.778, 4.408, 20.225], [-1.01, 1.815, 20.24], [-8.171, 3.117, 20.245], [-3.361, 0.52, 20.3], [-5.736, 1.79, 20.428], [-0.955, 4.405, 20.432]]}}], "notes_on_the_results": {"notes": ["the search could add or remove atoms at the chemical potentials given, as if from a reservoir, and the interface energy includes what that gained; had the two crystals been their only source, with pure elements left over, the same cells would give 2.42 J/m², or less if those elements reacted in turn"]}, "run_times": ["structure search with the learned potential PET-MAD (153 atoms): 834 s on 16 vCPUs (Intel Xeon).", "r²SCAN relaxation in our DFT code (153 atoms): 341 s on 16 vCPUs (AMD EPYC).", "r²SCAN single point in our DFT code (153 atoms): 790 s on 16 vCPUs (AMD EPYC)."]}